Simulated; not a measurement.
{"formula": "NaBa2OsO6", "space_group": "Fm-3m", "property": "magnetic ordering temperature, exchange couplings and magnons", "method": {"name": "r²SCAN linear response, with a classical Monte Carlo", "program": "The DFT code and UppASD 6.0.2"}, "notes": ["These values belong to the calculated collinear order, which may well not be the real one, and another order would have others.", "The spins are turned slightly, with all the electrons free to relax, and the energy is mapped on E = −Σ J e·e over pairs of unit vectors, so a positive J favours parallel spins.", "The Curie–Weiss temperature is much rougher than an ordering temperature, and can have the wrong sign where couplings compete.", "A coupling's neighbours are the number of such pairs that an atom of its first site has, on average.", "The values leave out spin–orbit coupling.", "The remaining notes are on the crystal's structure and ground state.", "Without a U, r²SCAN can turn an insulating oxide or halide with moments into a metal.", "The magnetic orders were compared without spin–orbit coupling, which is strong on Os, and can change which is lowest.", "r²SCAN can give a metal moments that are too large, or that the real one lacks, and can choose the wrong order."], "caution": "Some of these results are doubtful; see the notes after them.", "values": {"curie_temperature_K": 130, "mean_field_temperature_K": 207, "curie_weiss_temperature_K": 207, "model_keeps_the_order": true, "magnon_bandwidth_meV": 186, "mean_spins_with_what_they_induce_μB": {"Os": 1.0}, "chief_couplings": [{"pair": "Os–Os", "distance_Å": 5.85, "neighbours": 12, "J_meV": 6.74}, {"pair": "Os–Os", "distance_Å": 8.28, "neighbours": 6, "J_meV": -1.93}, {"pair": "Os–Os", "distance_Å": 10.14, "neighbours": 24, "J_meV": -0.89}]}, "measured": ["The measured Néel temperature is about 6.8 K, of a canted order with a weak net moment, on a single crystal (quoted by Garcia et al., arXiv:2210.05077, 2022).", "The measured Weiss temperature is −10 K (quoted by Feng et al., arXiv:1612.05041, 2016).", "A measured Weiss temperature is the intercept of a fit, and depends on the range that is fitted and on the crystal field as well as on the exchange.", "Measured: Curie temperature 7 K (double perovskite).", "Measured: Curie temperature 6.8 K (double perovskite).", "Measured: Curie-Weiss temperature -10 K.", "Measured: Curie-Weiss temperature -10 K (double perovskite)."], "structure": {"cell": {"a": 8.278}, "sites": [["Na", "4a", 0, 0, 0], ["Ba", "8c", 0.25, 0.25, 0.25], ["Os", "4b", 0.5, 0.5, 0.5], ["O", "24e", 0.2728, 0, 0]], "relaxed_in": "r²SCAN", "starting_structure": "a measured one from the Crystallography Open Database"}, "ground_state": {"method": "r²SCAN", "program": "dft", "energy_above_hull_meV_per_atom": 0, "magnetic_order": "ferromagnetic"}, "notes_on_the_results": {"notes": ["An oxide or a halide without a gap is often a false metal, whose couplings can be far from the real crystal's.", "In this calculation it is a metal.", "All of one atom's couplings add up to: Os +53.4 meV. The model fades them out between 12 and 24 Å, and each sum is of the faded ones, though the chief couplings are given whole.", "In the model this order is stable against every small turn, so no spiral, canting or other order lies lower.", "Moments this small change their size as they turn, which the model leaves out, so the temperatures may be wrong by a factor of two or more. Couplings that oppose this order cancel 38% of those that favour it. The Monte Carlo's figure is sensitive to errors in that share.", "The magnons are from linear spin-wave theory without anisotropy, and the stiffness D of ħω = Dq² is 295 meV Å². That is an exchange stiffness A of 0.83 pJ/m. But the long waves depend too much on distant couplings for that to be given as a value. The higher magnons would be broadened by the electrons' spin flips. The model holds these small moments at a fixed size, so its magnons may be far off.", "The response is on a k-mesh of 729 points, with a smearing of 0.1 eV.", "A metal's distant couplings converge slowly. In our test on 142 metals of up to 16 atoms, by the force theorem, a k-mesh 1.5 times as fine, with the couplings faded out by 36 Å, changed the mean-field temperature by a median 1%. It changed those stiffnesses and magnon speeds that we would give as values by a median 3%, and one in ten by over 14%, and it reversed the order's stability against small turns in 9 of the metals.", "The remaining notes are on the crystal's structure and ground state.", "The Os ions lie on a symmetry axis and, by a rough count from the net moment, may have their d level partly filled. Uniform strains that split it led to no clearly lower state, but no run started from a Jahn–Teller distortion that alternates from ion to ion. So r²SCAN could have missed a gap that needs such a distortion, or an order of the orbitals or charges."]}, "run_times": {"this_property": ["r²SCAN single point with exchange couplings (10 atoms, 9×9×9 k-mesh, spin-polarised): 5.3 min on 4 vCPUs (Intel Xeon).", "UppASD, classical Heisenberg Monte Carlo temperature scan with the model's ground state and spin waves (1 spin and 190 couplings per cell, supercells of some thousands of spins): 4.6 min on 2 vCPUs (AMD EPYC).", "Together these used 30 vCPU-minutes."]}}